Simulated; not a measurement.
{"material": "Y₂C on AlN(0001)", "family": "contacts to nitride semiconductors", "design": {"semiconductor": "AlN", "face": "(0001)", "contact": "Y2C"}, "name": "Y₂C on AlN(0001)", "semiconductor": "AlN", "semiconductor_face": "(0001)", "contact": "Y2C", "contact_structure": "relaxed from COD 1531888", "contact_space_group": "R-3m", "spin": "none, so any magnetic order is left out", "terminating_element": null, "segregated_element": null, "method": "Periodic cells of alternating semiconductor and contact, each with two interfaces and its own orientation of the contact, which takes the strain. The learned potential PET-MAD chose each cell's endings and arrangement. Our DFT code then relaxed all but the semiconductor's middle in r²SCAN (PAW, 480 eV). A barrier joins r²SCAN's Fermi level to the bulk's HSE06 band edges through the electrostatic potential in that middle, with spin–orbit coupling in the valence edge. It is the named face's, and the interface energy is the mean of that face's and the opposite one's. The interface energy is against the bulk semiconductor and the strained contact, whose strain energy is the learned potential's, at the chemical potentials given, which are in the middle of any range that is left free, and against the pure element for any added atoms. That with no reservoir has each cell at the potentials that favour it least, of those that the two crystals allow. A relaxation has settled once its forces are under 0.12 eV/Å and the next step promises under 0.03 eV, or once they are under 0.35 eV/Å and two steps have gained under 0.03 eV.", "check_against_measurements": {"summary": "This method failed its comparison with measurements on such contacts. Against published electron barriers of 13 contacts on GaN and AlN, it was 1.16 eV off (root mean square), though studies of n-type and p-type layers differ by more than that among themselves. Within one study, the difference between two contacts was 1.00 eV off, which is worse than the 0.42 eV of predicting none. AlGaN₂, BN, most compounds and interface energies are unchecked. That comparison came before the search was made to favour stoichiometric faces, and a rerun of most of its cases was still worse than predicting none. The calculated gaps of GaN and AlN are 3.15 and 5.61 eV, against a measured 3.43 (Liu et al., MRS Proceedings) and 6.02 (Physical Review B 82, 075208, 2010). So these values are this method's, and aren't known to be a real contact's.", "properties": {}}, "notes": ["with one cell, the barrier is that of the arrangement found, and another search could give a different one", "on this polar face the barrier is rough, as the potential's slope in the semiconductor's middle is followed in a straight line to the face", "every interface is clean and at 0 K; the search lets the outer 3 to 4 Å of each crystal mix, which for a reactive metal can take up most or all of the contact, as that may be only 11 Å thick", "the search is short and can miss the lowest arrangement, and the barriers have no image lowering or band bending", "the k-mesh is shifted to leave out the zone's centre, so states at a band's very edge aren't sampled; a negative barrier means that the Fermi level lies in the band, and its size is rough", "VASP supplied the band edges' small steps from the k-mesh to the true extrema, and the spin–orbit shift", "in choosing the cells, any more or less N than a stoichiometric face has was priced at whichever end of the semiconductor's range of chemical potentials favours it least", "the search could add or remove outer atoms, so the element that meets the contact needn't be the one that usually ends this face"], "electron_barrier_eV": 2.97, "hole_barrier_eV": 2.64, "hse06_band_gap_eV": 5.61, "interface_energy_J_per_m2": 0.97, "interface_energy_with_no_reservoir_J_per_m2": 0.97, "values_are": "means over the cells", "cells_without_a_result": 0, "barrier_standard_error_eV": 0.27, "barrier_standard_error_is": "from the 0.27 eV by which such a contact's cells usually scatter", "chemical_potentials_against_the_elements_eV": {"Al": -1.63, "N": -1.63, "Y": -0.35, "C": -0.71}, "cells": [{"contact_face": "(0001)", "contact_strains_percent": [-0.9, -0.9], "area_angstrom2": 33.4, "formula": "C9Al36N36Y18", "electron_barrier_eV": 2.97, "hole_barrier_eV": 2.64, "interface_energy_J_per_m2": 0.97, "rough_electron_barrier_at_the_opposite_face_eV": 2.33, "k_mesh": [6, 6, 1], "largest_force_eV_per_angstrom": 0.035, "relaxation_settled": true, "thickest_mixed_layer_angstrom": 0.0, "contact_atoms": 27, "contact_atoms_over_3.6_angstrom_from_the_semiconductors": 18, "structure_from_the_learned_potential": {"lattice_angstrom": [[6.212, 0.0, 0.0], [-3.106, 5.38, 0.0], [1.035, 1.483, 40.965]], "species": ["Y", "Y", "Y", "C", "C", "C", "Y", "Y", "Y", "N", "N", "N", "N", "Al", "Al", "Al", "Al", "N", "N", "N", "N", "Al", "Al", "Al", "Al", "N", "N", "N", "N", "Al", "Al", "Al", "Al", "N", "N", "N", "N", "Al", "Al", "Al", "Al", "N", "N", "N", "N", "Al", "Al", "Al", "Al", "N", "N", "N", "N", "Al", "Al", "Al", "Al", "N", "N", "N", "N", "Al", "Al", "Al", "Al", "N", "N", "N", "N", "Al", "Al", "Al", "Al", "N", "N", "N", "N", "Al", "Al", "Al", "Al", "Y", "Y", "Y", "C", "C", "C", "Y", "Y", "Y", "Y", "Y", "Y", "C", "C", "C", "Y", "Y", "Y"], "cartesian_positions_angstrom": [[-2.052, 3.609, -15.068], [1.038, 1.852, -15.068], [4.118, 0.027, -15.068], [-1.042, 1.832, -13.772], [2.064, 0.041, -13.767], [2.066, 3.627, -13.762], [-0.002, 0.039, -12.466], [3.104, 1.83, -12.352], [-0.001, 3.616, -12.236], [1.551, 2.673, -10.389], [3.118, 0.003, -10.387], [4.645, 2.696, -10.386], [-0.001, -0.001, -10.207], [1.563, 4.478, -9.675], [-1.559, 4.489, -9.675], [-0.007, 1.787, -9.674], [3.104, 1.787, -9.607], [1.544, 4.473, -7.786], [-0.003, 1.804, -7.786], [-1.542, 4.479, -7.787], [3.105, 1.792, -7.757], [-0.001, -0.001, -7.192], [0.001, 5.367, -7.158], [-1.546, 2.696, -7.158], [1.542, 2.692, -7.157], [-0.0, -0.001, -5.293], [-1.554, 2.69, -5.276], [3.106, -0.002, -5.277], [1.552, 2.688, -5.276], [1.555, 4.483, -4.674], [3.105, 1.792, -4.672], [-1.556, 4.484, -4.674], [-0.001, 1.79, -4.674], [1.553, 4.483, -2.781], [3.106, 1.793, -2.781], [-1.553, 4.483, -2.781], [0.0, 1.793, -2.781], [0.0, 0.0, -2.193], [-1.553, 2.69, -2.193], [3.106, 0.0, -2.193], [1.553, 2.69, -2.193], [0.0, 0.0, -0.294], [-1.553, 2.69, -0.294], [3.106, 0.0, -0.294], [1.553, 2.69, -0.294], [1.553, 4.483, 0.294], [3.106, 1.793, 0.294], [-1.553, 4.483, 0.294], [0.0, 1.793, 0.294], [1.553, 4.483, 2.193], [3.106, 1.793, 2.193], [-1.553, 4.483, 2.193], [0.0, 1.793, 2.193], [0.0, 0.0, 2.781], [-1.553, 2.69, 2.781], [3.106, 0.0, 2.781], [1.553, 2.69, 2.781], [0.001, -0.002, 4.688], [-1.552, 2.69, 4.697], [3.108, 0.003, 4.689], [1.551, 2.69, 4.691], [1.553, 4.485, 5.262], [3.102, 1.795, 5.262], [-1.55, 4.488, 5.261], [0.001, 1.788, 5.262], [-1.541, 4.492, 7.175], [3.096, 1.802, 7.181], [1.554, 4.486, 7.174], [0.001, 1.778, 7.179], [4.663, 2.695, 7.704], [1.537, 2.701, 7.741], [3.118, 0.008, 7.748], [3.109, 5.361, 7.754], [4.664, 2.696, 9.613], [1.501, 2.702, 9.677], [3.132, 0.041, 9.686], [3.123, 5.328, 9.695], [-0.043, 1.741, 10.207], [3.084, 1.861, 10.173], [-1.487, 4.47, 10.261], [1.544, 4.485, 10.385], [3.446, 4.54, 13.276], [3.518, 0.882, 13.286], [0.416, 2.784, 13.29], [4.528, 2.735, 14.657], [1.425, 0.946, 14.67], [1.421, 4.534, 14.732], [2.471, 2.727, 16.003], [5.572, 0.956, 16.005], [-0.661, 4.528, 16.006], [4.507, 2.753, 19.621], [1.401, 4.546, 19.62], [1.401, 0.96, 19.622], [-0.671, 4.547, 20.977], [5.541, 0.961, 20.978], [2.435, 2.754, 20.978], [3.473, 0.959, 22.345], [0.366, 2.754, 22.346], [3.472, 4.546, 22.346]]}, "structure_relaxed_in_r2scan": {"lattice_angstrom": [[6.212, 0.0, 0.0], [-3.106, 5.38, 0.0], [1.334, 0.903, 40.78]], "species": ["Y", "Y", "Y", "C", "C", "C", "Y", "Y", "Y", "N", "N", "N", "N", "Al", "Al", "Al", "Al", "N", "N", "N", "N", "Al", "Al", "Al", "Al", "N", "N", "N", "N", "Al", "Al", "Al", "Al", "N", "N", "N", "N", "Al", "Al", "Al", "Al", "N", "N", "N", "N", "Al", "Al", "Al", "Al", "N", "N", "N", "N", "Al", "Al", "Al", "Al", "N", "N", "N", "N", "Al", "Al", "Al", "Al", "N", "N", "N", "N", "Al", "Al", "Al", "Al", "N", "N", "N", "N", "Al", "Al", "Al", "Al", "Y", "Y", "Y", "C", "C", "C", "Y", "Y", "Y", "Y", "Y", "Y", "C", "C", "C", "Y", "Y", "Y"], "cartesian_positions_angstrom": [[-2.031, 3.56, -15.082], [1.062, 1.804, -15.082], [4.143, -0.019, -15.081], [-1.014, 1.789, -13.735], [2.1, -0.012, -13.74], [2.089, 3.572, -13.736], [0.024, -0.008, -12.475], [3.128, 1.786, -12.374], [0.02, 3.579, -12.27], [1.55, 2.673, -10.35], [3.122, 0.004, -10.349], [4.647, 2.698, -10.351], [0.001, -0.002, -10.182], [1.56, 4.477, -9.671], [-1.55, 4.489, -9.672], [-0.008, 1.788, -9.672], [3.105, 1.792, -9.609], [1.545, 4.473, -7.764], [-0.003, 1.804, -7.765], [-1.541, 4.479, -7.765], [3.106, 1.792, -7.743], [0.0, -0.001, -7.198], [0.003, 5.37, -7.162], [-1.546, 2.695, -7.162], [1.544, 2.691, -7.162], [0.0, -0.0, -5.286], [-1.553, 2.69, -5.268], [3.107, -0.001, -5.268], [1.552, 2.689, -5.268], [1.556, 4.484, -4.68], [3.106, 1.793, -4.677], [-1.555, 4.484, -4.68], [-0.0, 1.79, -4.68], [1.553, 4.483, -2.781], [3.106, 1.793, -2.781], [-1.553, 4.483, -2.781], [0.0, 1.793, -2.781], [0.0, 0.0, -2.193], [-1.553, 2.69, -2.193], [3.106, 0.0, -2.193], [1.553, 2.69, -2.193], [0.0, 0.0, -0.294], [-1.553, 2.69, -0.294], [3.106, 0.0, -0.294], [1.553, 2.69, -0.294], [1.553, 4.483, 0.294], [3.106, 1.793, 0.294], [-1.553, 4.483, 0.294], [0.0, 1.793, 0.294], [1.553, 4.483, 2.193], [3.106, 1.793, 2.193], [-1.553, 4.483, 2.193], [0.0, 1.793, 2.193], [0.0, 0.0, 2.781], [-1.553, 2.69, 2.781], [3.106, 0.0, 2.781], [1.553, 2.69, 2.781], [0.002, -0.004, 4.676], [-1.552, 2.689, 4.682], [3.108, 0.004, 4.678], [1.55, 2.69, 4.679], [1.553, 4.484, 5.271], [3.103, 1.797, 5.275], [-1.548, 4.485, 5.272], [-0.0, 1.786, 5.272], [-1.536, 4.486, 7.169], [3.097, 1.807, 7.178], [1.552, 4.485, 7.166], [-0.003, 1.772, 7.17], [4.667, 2.692, 7.748], [1.529, 2.697, 7.763], [3.119, 0.013, 7.77], [3.114, 5.355, 7.774], [4.676, 2.689, 9.639], [1.488, 2.7, 9.667], [3.138, 0.049, 9.677], [3.132, 5.311, 9.68], [-0.032, 1.714, 10.282], [3.078, 1.868, 10.214], [-1.476, 4.474, 10.31], [1.549, 4.486, 10.378], [3.437, 4.615, 13.369], [3.486, 0.956, 13.378], [0.385, 2.836, 13.379], [4.502, 2.797, 14.743], [1.401, 1.01, 14.761], [1.397, 4.595, 14.813], [2.446, 2.792, 16.086], [5.546, 1.022, 16.09], [-0.688, 4.591, 16.09], [4.485, 2.758, 19.558], [1.379, 4.552, 19.555], [1.379, 0.965, 19.557], [-0.694, 4.553, 20.909], [5.517, 0.966, 20.909], [2.411, 2.76, 20.909], [3.449, 0.967, 22.262], [0.342, 2.762, 22.262], [3.447, 4.554, 22.262]]}}], "run_times": ["structure search with the learned potential PET-MAD (99 atoms): 533 s on 16 vCPUs (AMD EPYC).", "r²SCAN relaxation in our DFT code (99 atoms): 421 s on 16 vCPUs (Intel Xeon).", "r²SCAN single point in our DFT code (99 atoms): 431 s on 16 vCPUs (Intel Xeon)."]}